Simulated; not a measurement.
{"formula": "C4H8Cl2GeO2", "space_group": "C2/c", "property": "band gap", "method": {"name": "HSE06, without phonons or spin–orbit coupling, but for the values that name the coupling", "program": "dft"}, "notes": ["HSE06's band edges were sought on its k-mesh, at points where the ground state's bands lie at or near their edges, and where its own levels pointed to a narrower gap. So a place that symmetry doesn't fix is usually taken from those bands, and is only rough.", "Coordinates of k are in the reciprocal axes of the conventional cell."], "values": {"band_gap_eV": 5.22, "gap_type": "indirect", "valence_top_at": "near k = (0.01, 1, 0.46)", "conduction_bottom_at": "near k = (0.49, 0, 0.17)", "least_direct_gap_eV": 5.47, "least_direct_gap_at": "near k = (0.51, 0.03, −0.51)", "band_gap_with_spin_orbit_eV": 5.21}, "structure": {"cell": {"a": 7.521, "b": 11.63, "c": 8.576, "beta": 96.42}, "sites": [["Ge", "4e", 0, 0.0234, 0.25], ["H", "8f", 0.1211, 0.3599, 0.9066], ["H", "8f", 0.1205, 0.4313, 0.4075], ["H", "8f", 0.1636, 0.2899, 0.7294], ["H", "8f", 0.1636, 0.3603, 0.2314], ["C", "8f", 0.0984, 0.3631, 0.7784], ["C", "8f", 0.0984, 0.434, 0.2791], ["O", "8f", 0.1817, 0.4645, 0.7239], ["Cl", "8f", 0.0173, 0.1592, 0.4465]], "relaxed_in": "r²SCAN+rVV10", "starting_structure": "a measured one from the Crystallography Open Database"}, "ground_state": {"method": "r²SCAN+rVV10", "program": "dft", "energy_above_hull_meV_per_atom": 179, "band_gap_eV": 4.38, "magnetic_order": "none"}, "notes_on_the_results": {"notes": ["The gap with spin–orbit coupling is HSE06's, less the 0.01 eV that the coupling takes from the gap in r²SCAN on this structure."], "on_the_method": {"known_error": "In our tests on crystals other than halides to which it gave 4 to 6 eV, HSE06 missed 14 measured band gaps by 0.4 eV on average, nearly always too narrow, and 28 edges of absorption by as much, either way."}}, "run_times": {"this_property": ["HSE06 single point with band energies (34 atoms, 18 k-points, bands at 7 k-points): 29 s on 16 vCPUs (AMD EPYC).", "r²SCAN single point (34 atoms, 24 k-points): 12 s on 4 vCPUs (AMD EPYC).", "r²SCAN single point (34 atoms, 135 k-points): 14 s on 16 vCPUs (AMD EPYC).", "r²SCAN single point with band energies, 4 runs (34 atoms, 24 k-points): from 8 s (bands at 49 k-points) to 15 s (bands at 78 k-points) on 16 vCPUs (AMD EPYC), summing to 41 s.", "r²SCAN+SOC single point with band energies (34 atoms, 24 k-points, with a search for the band edges over many further k-points): 16 s on 16 vCPUs (AMD EPYC).", "Together these used 27 vCPU-minutes.", "Of these, the runs added for a study of the band edges with spin–orbit coupling (methods run: r²SCAN, r²SCAN+SOC) used 20 vCPU-minutes.", "A calculation may also rest on runs that weren't added for it."]}}